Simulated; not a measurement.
{"pair": "Ni–In", "atomic_numbers": [28, 49], "series": ["Short-range repulsion between Ni and another atom", "Short-range repulsion between In and another atom"], "about": "The energy of two neutral atoms as they're pushed together, over that of the separate atoms in the same method. It sets how an ion scatters and slows in plasma etching, sputtering and implantation. Each value is that of the lowest electronic state found with the nuclei at rest. A real collision can be too fast to stay in that state, and can eject electrons, and in a solid the neighbours change the last few eV.", "method": "All-electron calculations in PySCF, spin-unrestricted, with scalar relativity (spin-free X2C), Gaussian nuclei, density fitting and no spin–orbit coupling. The basis is Dyall's uncontracted all-electron triple-zeta one, to which we added even-tempered diffuse functions, and d and f functions in its gaps. It has no counterpoise correction. Of the functionals, r²SCAN is the main one, and only ωB97M-V has a term for dispersion.", "search": "At each distance r²SCAN searched the spins and the numbers of filled σ, π, δ and φ orbitals, in the like double-zeta basis, with real orbitals and the symmetry C2v. It moved one electron at a time, tried the neighbouring distances' configurations and orbitals, and tried opposite spins on the two atoms. The other methods ranked up to twelve of its configurations within 2 eV of its lowest, in that basis. Its own lowest few and each of theirs were then run in the triple-zeta basis, where each method gives its lowest. They all start from r²SCAN's orbitals, so they can miss a state that it puts higher or lacks, as where Hartree–Fock would part the two spins further, or slide into another of the same symmetry. No solution's stability was tested, so one may be a saddle point, and too high. For each free atom, up to eight within 2 eV were run in every method. A d-block atom was also run from every high-spin filling of its s and d orbitals, and of their hybrids. Under about 100 eV, Hartree–Fock then made a like search of its own for the pair, and gives the lower of its two results. MP2 and CCSD(T) weren't run on that search's states.", "correlated_methods": "CCSD(T) is unrestricted MP2 in the triple-zeta basis, plus the difference between CCSD(T) and MP2 in the double-zeta one, without its highest empty orbitals. For the pair it's the lowest over the configurations that are lowest in r²SCAN, ωB97M-V or MP2. A run with an amplitude over 0.6 has broken down, and isn't counted, for the pair or for an atom. CCSD(T) also needs the same Hartree–Fock determinant in both bases. So under 100 eV it isn't given where a jump in the difference between their MP2 correlation energies suggests otherwise, as at about 0.2% of points. MP2 and CCSD(T) correlate the outer 23 of the 77 electrons, and are given only at distances where a gap still lies between those and the rest. In MP2 tests of four heavy pairs that freeze shallow shells, that raised the repulsion by up to 4% at 20 to 110 eV, and by up to 16% at a few eV.", "formulas": "ZBL, Kr–C and Molière aren't calculations of this pair. They're the general screened Coulomb formulas that simulators of sputtering and implantation use, with the last two on Firsov's screening length, as in SDTrimSP's manual (Mutzke et al., report IPP 2019-02).", "numerical_checks": "A sample of 89 pairs was searched again, about twice as widely. Atoms with open d shells are the hardest to search, and there is one such atom in 39 of those pairs, and two in 14. Of the sample's 1845 distances, the second search was over 0.05 eV lower at 5 (at worst by 0.08 eV, for Mg–La at 2.2 Å, or 4% of its energy of 2.11 eV), and the first at 4 (at worst by 0.12 eV, for Br–Zr at 2 Å, or 7.1% of its energy of -1.67 eV). At 24 test geometries of 12 pairs, a much finer grid, exact integrals on the same density, and dropping fewer nearly dependent functions each moved r²SCAN's repulsion by at most 0.004 eV, and at most 0.7%.", "lab_check": "This sort of pair hasn't been checked against measurements, which we have only for pairs of noble gases. Pairs of noble gases missed our check against 26 curves of 14 pairs, which were fitted to the scattering of fast beams between 1954 and 1974, and mostly come from one review (Leonas, Sov. Phys. Usp. 15, 266 (1973)). At the middles of those curves, from 0.4 to 78 eV, r²SCAN's closest approach is off by a mean 5.4% (the mark was 5%, the signed mean is +3.7% and the worst 13%), CCSD(T)'s by 5.4% and the ZBL formula's by 9.7%. In its changes between pairs, of a mean 0.61 Å, r²SCAN is off by 21% (the mark was a third), with the right sign in 219 of the 222 over 0.1 Å.", "doubts": ["Some of these results are doubtful; see the notes after them."], "free_atoms_in_r²SCAN": {"Ni": {"spin": 2, "highest_filled_level_eV": -5.01}, "In": {"spin": 1, "highest_filled_level_eV": -3.06}}, "energies_eV": [{"distance_Å": 0.3, "r²SCAN": 8598.9, "LDA": 8578.2, "PBE0": 8594.2, "ωB97M-V": 8598.9, "Hartree–Fock": 8608.0, "ZBL": 8750.8, "Kr–C": 8460.7, "Molière": 8890.1}, {"distance_Å": 0.35, "r²SCAN": 5785.3, "LDA": 5767.6, "PBE0": 5781.4, "ωB97M-V": 5785.7, "Hartree–Fock": 5792.7, "ZBL": 5886.6, "Kr–C": 5697.7, "Molière": 6250.4}, {"distance_Å": 0.4, "r²SCAN": 4027.8, "LDA": 4012.6, "PBE0": 4024.5, "ωB97M-V": 4028.5, "Hartree–Fock": 4035.1, "ZBL": 4097.1, "Kr–C": 3960.0, "Molière": 4534.2}, {"distance_Å": 0.45, "r²SCAN": 2905.6, "LDA": 2893.2, "PBE0": 2903.7, "ωB97M-V": 2907.0, "Hartree–Fock": 2913.6, "ZBL": 2930.5, "Kr–C": 2823.2, "Molière": 3363.8}, {"distance_Å": 0.5, "r²SCAN": 2093.2, "LDA": 2083.1, "PBE0": 2091.4, "ωB97M-V": 2094.2, "Hartree–Fock": 2099.1, "ZBL": 2143.2, "Kr–C": 2055.7, "Molière": 2536.9}, {"distance_Å": 0.6, "r²SCAN": 1101.4, "LDA": 1094.5, "PBE0": 1100.4, "ωB97M-V": 1102.5, "Hartree–Fock": 1106.2, "ZBL": 1207.7, "Kr–C": 1146.7, "Molière": 1494.2}, {"distance_Å": 0.7, "r²SCAN": 626.6, "LDA": 621.5, "PBE0": 626.3, "ωB97M-V": 627.9, "Hartree–Fock": 631.5, "ZBL": 717.2, "Kr–C": 674.2, "Molière": 908.7}, {"distance_Å": 0.8, "r²SCAN": 380.8, "LDA": 377.0, "PBE0": 381.0, "ωB97M-V": 382.4, "Hartree–Fock": 386.3, "MP2": 382.2, "CCSD(T)": 383.0, "ZBL": 442.8, "Kr–C": 412.1, "Molière": 564.9}, {"distance_Å": 0.9, "r²SCAN": 239.7, "LDA": 236.4, "PBE0": 240.0, "ωB97M-V": 241.1, "Hartree–Fock": 245.4, "MP2": 240.7, "CCSD(T)": 241.6, "ZBL": 281.8, "Kr–C": 259.3, "Molière": 356.9}, {"distance_Å": 1.0, "r²SCAN": 152.5, "LDA": 149.7, "PBE0": 152.9, "ωB97M-V": 153.9, "Hartree–Fock": 158.0, "MP2": 153.3, "CCSD(T)": 154.2, "ZBL": 183.9, "Kr–C": 166.7, "Molière": 228.4}, {"distance_Å": 1.1, "r²SCAN": 97.06, "LDA": 94.6, "PBE0": 97.66, "ωB97M-V": 98.4, "Hartree–Fock": 102.8, "MP2": 97.73, "CCSD(T)": 98.56, "ZBL": 122.6, "Kr–C": 109.0, "Molière": 147.6}, {"distance_Å": 1.2, "r²SCAN": 61.2, "LDA": 58.75, "PBE0": 61.94, "ωB97M-V": 62.51, "Hartree–Fock": 66.74, "MP2": 60.99, "CCSD(T)": 62.33, "ZBL": 83.3, "Kr–C": 72.19, "Molière": 96.21}, {"distance_Å": 1.3, "r²SCAN": 38.36, "LDA": 36.13, "PBE0": 39.1, "ωB97M-V": 39.57, "Hartree–Fock": 43.75, "MP2": 37.29, "CCSD(T)": 39.16, "ZBL": 57.59, "Kr–C": 48.29, "Molière": 63.15}, {"distance_Å": 1.4, "r²SCAN": 23.64, "LDA": 21.48, "PBE0": 24.46, "ωB97M-V": 24.95, "Hartree–Fock": 29.1, "MP2": 22.1, "CCSD(T)": 24.32, "ZBL": 40.46, "Kr–C": 32.56, "Molière": 41.69}, {"distance_Å": 1.5, "r²SCAN": 14.22, "LDA": 12.22, "PBE0": 15.03, "ωB97M-V": 15.45, "Hartree–Fock": 19.69, "MP2": 12.54, "CCSD(T)": 14.85, "ZBL": 28.84, "Kr–C": 22.09, "Molière": 27.67}, {"distance_Å": 1.6, "r²SCAN": 8.208, "LDA": 6.326, "PBE0": 8.985, "ωB97M-V": 9.35, "Hartree–Fock": 13.36, "MP2": 6.398, "CCSD(T)": 8.785, "ZBL": 20.83, "Kr–C": 15.07, "Molière": 18.44}, {"distance_Å": 1.8, "r²SCAN": 1.911, "LDA": 0.204, "PBE0": 2.638, "ωB97M-V": 2.915, "Hartree–Fock": 6.435, "MP2": -0.075, "CCSD(T)": 2.415, "ZBL": 11.25, "Kr–C": 7.106, "Molière": 8.288}, {"distance_Å": 2.0, "r²SCAN": -0.535, "LDA": -2.129, "PBE0": -0.226, "ωB97M-V": -0.031, "Hartree–Fock": 3.3, "MP2": -2.564, "CCSD(T)": -0.222, "ZBL": 6.325, "Kr–C": 3.396, "Molière": 3.771}, {"distance_Å": 2.2, "r²SCAN": -1.761, "LDA": -2.864, "PBE0": -1.515, "ωB97M-V": -1.349, "Hartree–Fock": 1.508, "MP2": -2.385, "CCSD(T)": -1.475, "ZBL": 3.668, "Kr–C": 1.64, "Molière": 1.733}], "closest_approach": {"about": "The turning point of a head-on collision with that energy in the centre-of-mass frame, by interpolating each method's energies.", "values": [{"energy_eV": 1, "distance_Å": {"r²SCAN": 1.857, "LDA": 1.76, "PBE0": 1.894, "ωB97M-V": 1.911, "MP2": 1.75, "CCSD(T)": 1.888, "ZBL": 2.713, "Kr–C": 2.337, "Molière": 2.343}, "formulas'_errors_in_%_of_r²SCAN's_distance": {"ZBL": 46.1, "Kr–C": 25.9, "Molière": 26.2}, "of_the_methods_but_Hartree–Fock": {"spread_in_%_of_r²SCAN's_distance": 8.6, "against_ZBL": "all stop the atoms closer together"}}, {"energy_eV": 3, "distance_Å": {"r²SCAN": 1.748, "LDA": 1.685, "PBE0": 1.783, "ωB97M-V": 1.796, "Hartree–Fock": 2.026, "MP2": 1.682, "CCSD(T)": 1.772, "ZBL": 2.276, "Kr–C": 2.034, "Molière": 2.059}, "formulas'_errors_in_%_of_r²SCAN's_distance": {"ZBL": 30.2, "Kr–C": 16.3, "Molière": 17.7}, "of_the_methods_but_Hartree–Fock": {"spread_in_%_of_r²SCAN's_distance": 6.5, "against_ZBL": "all stop the atoms closer together"}}, {"energy_eV": 10, "distance_Å": {"r²SCAN": 1.565, "LDA": 1.533, "PBE0": 1.58, "ωB97M-V": 1.587, "Hartree–Fock": 1.677, "MP2": 1.536, "CCSD(T)": 1.576, "ZBL": 1.84, "Kr–C": 1.709, "Molière": 1.753}, "formulas'_errors_in_%_of_r²SCAN's_distance": {"ZBL": 17.6, "Kr–C": 9.2, "Molière": 12.0}, "of_the_methods_but_Hartree–Fock": {"spread_in_%_of_r²SCAN's_distance": 3.5, "against_ZBL": "all stop the atoms closer together"}}, {"energy_eV": 30, "distance_Å": {"r²SCAN": 1.351, "LDA": 1.337, "PBE0": 1.357, "ωB97M-V": 1.36, "Hartree–Fock": 1.392, "MP2": 1.342, "CCSD(T)": 1.356, "ZBL": 1.488, "Kr–C": 1.421, "Molière": 1.48}, "formulas'_errors_in_%_of_r²SCAN's_distance": {"ZBL": 10.1, "Kr–C": 5.2, "Molière": 9.5}, "of_the_methods_but_Hartree–Fock": {"spread_in_%_of_r²SCAN's_distance": 1.8, "against_ZBL": "all stop the atoms closer together"}}, {"energy_eV": 100, "distance_Å": {"r²SCAN": 1.093, "LDA": 1.088, "PBE0": 1.095, "ωB97M-V": 1.096, "Hartree–Fock": 1.106, "MP2": 1.095, "CCSD(T)": 1.097, "ZBL": 1.152, "Kr–C": 1.121, "Molière": 1.191}, "formulas'_errors_in_%_of_r²SCAN's_distance": {"ZBL": 5.4, "Kr–C": 2.5, "Molière": 8.9}, "of_the_methods_but_Hartree–Fock": {"spread_in_%_of_r²SCAN's_distance": 0.8, "against_ZBL": "all stop the atoms closer together"}}, {"energy_eV": 300, "distance_Å": {"r²SCAN": 0.851, "LDA": 0.848, "PBE0": 0.851, "ωB97M-V": 0.852, "Hartree–Fock": 0.855, "MP2": 0.852, "CCSD(T)": 0.853, "ZBL": 0.886, "Kr–C": 0.868, "Molière": 0.939}, "formulas'_errors_in_%_of_r²SCAN's_distance": {"ZBL": 4.1, "Kr–C": 2.0, "Molière": 10.3}, "of_the_methods_but_Hartree–Fock": {"spread_in_%_of_r²SCAN's_distance": 0.5, "against_ZBL": "all stop the atoms closer together"}}, {"energy_eV": 1000, "distance_Å": {"r²SCAN": 0.616, "LDA": 0.615, "PBE0": 0.616, "ωB97M-V": 0.616, "Hartree–Fock": 0.617, "ZBL": 0.635, "Kr–C": 0.625, "Molière": 0.68}, "formulas'_errors_in_%_of_r²SCAN's_distance": {"ZBL": 3.1, "Kr–C": 1.4, "Molière": 10.4}, "of_the_methods_but_Hartree–Fock": {"spread_in_%_of_r²SCAN's_distance": 0.2, "against_ZBL": "all stop the atoms closer together"}}, {"energy_eV": 3000, "distance_Å": {"r²SCAN": 0.4451, "LDA": 0.4444, "PBE0": 0.445, "ωB97M-V": 0.4452, "Hartree–Fock": 0.4455, "ZBL": 0.4464, "Kr–C": 0.4408, "Molière": 0.47}, "formulas'_errors_in_%_of_r²SCAN's_distance": {"ZBL": 0.3, "Kr–C": -1.0, "Molière": 5.6}, "of_the_methods_but_Hartree–Fock": {"spread_in_%_of_r²SCAN's_distance": 0.2, "against_ZBL": "all stop the atoms closer together"}}]}, "momentum_transfer_cross_section": {"about": "The classical scattering integral of 1 − cos θ over the impact area, at that energy in the centre-of-mass frame, by our own quadrature. A calculated curve counts only where it's positive, so the pair's attraction is left out. The nuclear stopping is the energy that the moving atom loses to one at rest, integrated over the impact area, and so is that area times half its loss in a head-on collision. It's for the elements' mean masses, and leaves out electronic stopping.", "values": [{"energy_eV": 100, "area_Å²": {"r²SCAN": 4.32, "LDA": 4.28, "PBE0": 4.33, "ωB97M-V": 4.35, "MP2": 4.33, "CCSD(T)": 4.34, "ZBL": 4.86, "Kr–C": 4.57, "Molière": 5.09}, "formulas'_errors_in_%_of_r²SCAN's_area": {"ZBL": 12.6, "Kr–C": 5.7, "Molière": 17.7}, "nuclear_stopping": {"Ni on In": {"energy_in_the_laboratory_eV": 151, "eV_Å²": {"r²SCAN": 292.0, "ZBL": 329.0}}, "In on Ni": {"energy_in_the_laboratory_eV": 296, "eV_Å²": {"r²SCAN": 572.0, "ZBL": 644.0}}}}, {"energy_eV": 300, "area_Å²": {"r²SCAN": 2.73, "LDA": 2.72, "PBE0": 2.73, "ωB97M-V": 2.74, "MP2": 2.75, "CCSD(T)": 2.74, "ZBL": 2.95, "Kr–C": 2.83, "Molière": 3.26}, "formulas'_errors_in_%_of_r²SCAN's_area": {"ZBL": 7.9, "Kr–C": 3.4, "Molière": 19.4}, "nuclear_stopping": {"Ni on In": {"energy_in_the_laboratory_eV": 453, "eV_Å²": {"r²SCAN": 554.0, "ZBL": 598.0}}, "In on Ni": {"energy_in_the_laboratory_eV": 887, "eV_Å²": {"r²SCAN": 1080.0, "ZBL": 1170.0}}}}, {"energy_eV": 1000, "area_Å²": {"r²SCAN": 1.47, "LDA": 1.47, "PBE0": 1.47, "ωB97M-V": 1.47, "ZBL": 1.57, "Kr–C": 1.52, "Molière": 1.81}, "formulas'_errors_in_%_of_r²SCAN's_area": {"ZBL": 7.1, "Kr–C": 3.6, "Molière": 22.8}, "nuclear_stopping": {"Ni on In": {"energy_in_the_laboratory_eV": 1511, "eV_Å²": {"r²SCAN": 995.0, "ZBL": 1070.0}}, "In on Ni": {"energy_in_the_laboratory_eV": 2956, "eV_Å²": {"r²SCAN": 1950.0, "ZBL": 2080.0}}}}, {"energy_eV": 3000, "area_Å²": {"r²SCAN": 0.792, "LDA": 0.79, "PBE0": 0.791, "ωB97M-V": 0.792, "ZBL": 0.812, "Kr–C": 0.79, "Molière": 0.923}, "formulas'_errors_in_%_of_r²SCAN's_area": {"ZBL": 2.6, "Kr–C": -0.2, "Molière": 16.5}, "nuclear_stopping": {"Ni on In": {"energy_in_the_laboratory_eV": 4534, "eV_Å²": {"r²SCAN": 1610.0, "ZBL": 1650.0}}, "In on Ni": {"energy_in_the_laboratory_eV": 8869, "eV_Å²": {"r²SCAN": 3140.0, "ZBL": 3220.0}}}}]}, "electronic_states": {"about": "In r²SCAN. The screening is the energy as a share of the bare nuclei's repulsion. The spin is the excess of electrons with one spin over those with the other, or 2S. Where S² is well over S(S + 1), the determinant mixes several spin states, and its spin needn't be the true ground state's. Other methods' spins are given where their lowest configuration's differs. A dipole is positive if the second atom's end is. The next configuration's energy is over the lowest's, and is given only where one that was run lies within 1 eV. It has to differ in its numbers of σ, π, δ or φ electrons, or of doubly filled orbitals.", "values": [{"distance_Å": 0.3, "screening": 0.131, "electrons": "30 σ, 32 π, 12 δ, 3 φ", "spin": 1, "S²": 0.75, "highest_filled_level_eV": -3.44, "dipole_D": 1.39, "starts_tried": 16}, {"distance_Å": 0.35, "screening": 0.102, "electrons": "30 σ, 34 π, 12 δ, 1 φ", "spin": 3, "S²": 3.77, "highest_filled_level_eV": -3.28, "dipole_D": 0.97, "spin_in_other_methods": {"LDA": 1, "PBE0": 1, "ωB97M-V": 1}, "next_configuration_eV": 0.32, "starts_tried": 14}, {"distance_Å": 0.4, "screening": 0.0815, "electrons": "30 σ, 35 π, 12 δ", "spin": 1, "S²": 0.76, "highest_filled_level_eV": -6.27, "dipole_D": 1.65, "next_configuration_eV": 0.7, "starts_tried": 8}, {"distance_Å": 0.45, "screening": 0.0662, "electrons": "31 σ, 34 π, 12 δ", "spin": 3, "S²": 3.75, "highest_filled_level_eV": -5.97, "dipole_D": 1.43, "spin_in_other_methods": {"LDA": 1}, "next_configuration_eV": 0.35, "starts_tried": 13}, {"distance_Å": 0.5, "screening": 0.053, "electrons": "31 σ, 34 π, 12 δ", "spin": 3, "S²": 3.76, "highest_filled_level_eV": -5.18, "dipole_D": -0.87, "spin_in_other_methods": {"LDA": 1, "PBE0": 1, "ωB97M-V": 1}, "next_configuration_eV": 0.01, "starts_tried": 12}, {"distance_Å": 0.6, "screening": 0.0334, "electrons": "32 σ, 33 π, 12 δ", "spin": 1, "S²": 0.76, "highest_filled_level_eV": -4.31, "dipole_D": -0.23, "next_configuration_eV": 0.86, "starts_tried": 10}, {"distance_Å": 0.7, "screening": 0.0222, "electrons": "32 σ, 33 π, 12 δ", "spin": 1, "S²": 0.76, "highest_filled_level_eV": -4.81, "dipole_D": 0.28, "spin_in_other_methods": {"Hartree–Fock": 3}, "next_configuration_eV": 0.37, "starts_tried": 9}, {"distance_Å": 0.8, "screening": 0.0154, "electrons": "31 σ, 34 π, 12 δ", "spin": 3, "S²": 3.76, "highest_filled_level_eV": -5.53, "dipole_D": -0.47, "next_configuration_eV": 0.7, "starts_tried": 11}, {"distance_Å": 0.9, "screening": 0.0109, "electrons": "31 σ, 34 π, 12 δ", "spin": 3, "S²": 3.76, "highest_filled_level_eV": -5.8, "dipole_D": -0.1, "starts_tried": 11}, {"distance_Å": 1.0, "screening": 0.00772, "electrons": "31 σ, 34 π, 12 δ", "spin": 3, "S²": 3.77, "highest_filled_level_eV": -5.73, "dipole_D": -0.45, "starts_tried": 11}, {"distance_Å": 1.1, "screening": 0.0054, "electrons": "31 σ, 34 π, 12 δ", "spin": 3, "S²": 3.77, "highest_filled_level_eV": -5.18, "dipole_D": -1.0, "spin_in_other_methods": {"LDA": 1}, "next_configuration_eV": 0.3, "starts_tried": 16}, {"distance_Å": 1.2, "screening": 0.00372, "electrons": "32 σ, 33 π, 12 δ", "spin": 1, "S²": 0.79, "highest_filled_level_eV": -4.09, "dipole_D": -1.0, "spin_in_other_methods": {"Hartree–Fock": 3}, "next_configuration_eV": 0.57, "starts_tried": 14}, {"distance_Å": 1.3, "screening": 0.00252, "electrons": "32 σ, 33 π, 12 δ", "spin": 1, "S²": 0.82, "highest_filled_level_eV": -3.65, "dipole_D": -0.9, "spin_in_other_methods": {"Hartree–Fock": 3}, "next_configuration_eV": 0.12, "starts_tried": 19}, {"distance_Å": 1.4, "screening": 0.00168, "electrons": "33 σ, 32 π, 12 δ", "spin": 1, "S²": 0.76, "highest_filled_level_eV": -3.8, "dipole_D": 0.74, "next_configuration_eV": 0.39, "starts_tried": 15}, {"distance_Å": 1.5, "screening": 0.00108, "electrons": "33 σ, 32 π, 12 δ", "spin": 1, "S²": 0.76, "highest_filled_level_eV": -3.97, "dipole_D": 0.61, "spin_in_other_methods": {"Hartree–Fock": 3}, "next_configuration_eV": 0.78, "starts_tried": 14}, {"distance_Å": 1.6, "screening": 0.000665, "electrons": "33 σ, 32 π, 12 δ", "spin": 1, "S²": 0.76, "highest_filled_level_eV": -4.11, "dipole_D": 0.44, "spin_in_other_methods": {"Hartree–Fock": 3}, "starts_tried": 14}, {"distance_Å": 1.8, "screening": 0.000174, "electrons": "33 σ, 32 π, 12 δ", "spin": 1, "S²": 0.76, "highest_filled_level_eV": -3.98, "dipole_D": 0.08, "spin_in_other_methods": {"Hartree–Fock": 3}, "next_configuration_eV": 0.65, "starts_tried": 15}, {"distance_Å": 2.0, "screening": -5.42e-05, "electrons": "33 σ, 32 π, 12 δ", "spin": 1, "S²": 0.78, "highest_filled_level_eV": -3.71, "dipole_D": -0.28, "next_configuration_eV": 0.01, "starts_tried": 18}, {"distance_Å": 2.2, "screening": -0.000196, "electrons": "34 σ, 32 π, 11 δ", "spin": 1, "S²": 0.78, "highest_filled_level_eV": -4.47, "dipole_D": 0.2, "next_configuration_eV": 0.43, "starts_tried": 17}]}, "convergence_with_the_basis": [{"distance_Å": 0.45, "r²SCAN_eV": {"double_zeta": 2949.0, "triple_zeta": 2905.6, "quadruple_zeta": 2896.5}, "triple_over_quadruple_in_%": 0.3}, {"distance_Å": 0.9, "r²SCAN_eV": {"double_zeta": 244.0, "triple_zeta": 239.7, "quadruple_zeta": 239.1}, "triple_over_quadruple_in_%": 0.3}, {"distance_Å": 1.4, "r²SCAN_eV": {"double_zeta": 23.91, "triple_zeta": 23.64, "quadruple_zeta": 23.6}, "triple_over_quadruple_in_%": 0.2}, {"distance_Å": 1.8, "r²SCAN_eV": {"double_zeta": 1.966, "triple_zeta": 1.911, "quadruple_zeta": 1.9}, "triple_over_quadruple_in_%": 0.6}], "against_VASP": {"about": "How close VASP's PAW files can come. These are other runs than those above: r²SCAN without spin and with Fermi smearing of 0.3 eV, for the pair and its atoms, so that both codes treat spin and occupations alike. The values are free energies. VASP had its PBE-made files, a cubic box of 11 Å and the stated cutoff. Its error is against PySCF with all electrons, and includes those of its frozen cores, its overlapping spheres, its cutoff and its box, and that of PySCF's basis. The box's reached 3.5% in tests with Cs, at 3 eV. VASP's error is given as a percentage only where the all-electron repulsion is over 3 eV. A null is a run that didn't converge or finish, as VASP's may not where its spheres overlap far.", "values": [{"distance_Å": 1.0, "all_electrons_eV": 152.9, "VASP_eV": {"Ni and In at 400 eV": 0.872, "Ni_pv and In_d at 400 eV": 47.35, "Ni_sv_GW and In_sv_GW at 900 eV": 164.6}, "error_in_%": {"Ni and In at 400 eV": -99.4, "Ni_pv and In_d at 400 eV": -69.0, "Ni_sv_GW and In_sv_GW at 900 eV": 7.7}}, {"distance_Å": 1.1, "all_electrons_eV": 97.07, "VASP_eV": {"Ni and In at 400 eV": -3.639, "Ni_pv and In_d at 400 eV": 31.07, "Ni_sv_GW and In_sv_GW at 900 eV": 96.99}, "error_in_%": {"Ni and In at 400 eV": -103.7, "Ni_pv and In_d at 400 eV": -68.0, "Ni_sv_GW and In_sv_GW at 900 eV": -0.1}}, {"distance_Å": 1.2, "all_electrons_eV": 60.95, "VASP_eV": {"Ni and In at 400 eV": -4.029, "Ni_pv and In_d at 400 eV": 24.59, "Ni_sv_GW and In_sv_GW at 900 eV": 59.5}, "error_in_%": {"Ni and In at 400 eV": -106.6, "Ni_pv and In_d at 400 eV": -59.7, "Ni_sv_GW and In_sv_GW at 900 eV": -2.4}}, {"distance_Å": 1.3, "all_electrons_eV": 38.01, "VASP_eV": {"Ni and In at 400 eV": -2.587, "Ni_pv and In_d at 400 eV": 20.67, "Ni_sv_GW and In_sv_GW at 900 eV": 37.24}, "error_in_%": {"Ni and In at 400 eV": -106.8, "Ni_pv and In_d at 400 eV": -45.6, "Ni_sv_GW and In_sv_GW at 900 eV": -2.0}}, {"distance_Å": 1.4, "all_electrons_eV": 23.46, "VASP_eV": {"Ni and In at 400 eV": -0.831, "Ni_pv and In_d at 400 eV": 16.61, "Ni_sv_GW and In_sv_GW at 900 eV": 23.22}, "error_in_%": {"Ni and In at 400 eV": -103.5, "Ni_pv and In_d at 400 eV": -29.2, "Ni_sv_GW and In_sv_GW at 900 eV": -1.0}}, {"distance_Å": 1.5, "all_electrons_eV": 14.15, "VASP_eV": {"Ni and In at 400 eV": 0.386, "Ni_pv and In_d at 400 eV": 12.16, "Ni_sv_GW and In_sv_GW at 900 eV": 14.14}, "error_in_%": {"Ni and In at 400 eV": -97.3, "Ni_pv and In_d at 400 eV": -14.0, "Ni_sv_GW and In_sv_GW at 900 eV": -0.1}}, {"distance_Å": 1.6, "all_electrons_eV": 8.133, "VASP_eV": {"Ni and In at 400 eV": 0.809, "Ni_pv and In_d at 400 eV": 7.918, "Ni_sv_GW and In_sv_GW at 900 eV": 8.186}, "error_in_%": {"Ni and In at 400 eV": -90.1, "Ni_pv and In_d at 400 eV": -2.6, "Ni_sv_GW and In_sv_GW at 900 eV": 0.7}}, {"distance_Å": 1.8, "all_electrons_eV": 1.722, "VASP_eV": {"Ni and In at 400 eV": 0.045, "Ni_pv and In_d at 400 eV": 1.883, "Ni_sv_GW and In_sv_GW at 900 eV": 1.751}}, {"distance_Å": 2.0, "all_electrons_eV": -0.9, "VASP_eV": {"Ni and In at 400 eV": -1.191, "Ni_pv and In_d at 400 eV": -0.852, "Ni_sv_GW and In_sv_GW at 900 eV": -0.888}}, {"distance_Å": 2.2, "all_electrons_eV": -1.875, "VASP_eV": {"Ni and In at 400 eV": -1.933, "Ni_pv and In_d at 400 eV": -1.859, "Ni_sv_GW and In_sv_GW at 900 eV": -1.866}}]}, "notes_on_the_results": {"doubts": ["The free Ni atom was run several times, for different pairs, and ended in determinants within 0.001 eV of each other, which differ in how its open shell is filled. Their highest filled levels run from -5.02 to -4.99 eV, so that level is unsure by 0.6%.", "At 1.5, 1.6, 1.8, 2 Å MP2 is over 1.5 eV and over 10% from CCSD(T), so its second order isn't enough there."]}, "run_times": ["a free atom's levels in PySCF, in r²SCAN and then Hartree–Fock, to choose its frozen core, 2 runs (1 atoms): 3 to 14 s each on 16 vCPUs (AMD EPYC).", "all-electron runs of a free atom in PySCF: a search of its configurations in r²SCAN, and then LDA, PBE0, ωB97M-V, Hartree–Fock, MP2 and CCSD(T), 2 runs (1 atoms): 30 to 80 s each on 16 vCPUs (AMD EPYC).", "all-electron runs of the pair at each distance in PySCF: a search of its configurations in r²SCAN, and then LDA, PBE0, ωB97M-V, Hartree–Fock, MP2 and CCSD(T) (2 atoms): 3,312 s on 32 vCPUs (AMD EPYC).", "a search of the pair's configurations, in all-electron Hartree–Fock in PySCF (2 atoms): 3,507 s on 16 vCPUs (AMD EPYC).", "all-electron runs of a free atom in PySCF, from each high-spin filling of its s and d orbitals: r²SCAN, LDA, PBE0, ωB97M-V, Hartree–Fock, MP2 and CCSD(T) (1 atoms): 100 s on 16 vCPUs (AMD EPYC).", "all-electron r²SCAN single points without spin in PySCF, of the pair and its atoms (2 atoms): 181 s on 16 vCPUs (AMD EPYC)."]}